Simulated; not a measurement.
{"formula": "Ag5Cr2F12", "space_group": "C2/m", "property": "magnetic ordering temperature, exchange couplings and magnons", "method": {"name": "r²SCAN+U (U = 1 eV on Cr) fit to collinear orders' energies, with a classical Monte Carlo", "program": "The DFT code and UppASD 6.0.2", "known_error": "On oxides and fluorides with a U it was mostly too low, and came within a quarter of the measured ordering temperature for 7 of 9 in our first test but only 1 of 11 in a second, where it gave 0.1 to 2 times the measured one, and it was far too high for a ferromagnetic iodide."}, "notes": ["These values belong to the calculated collinear order, which may well not be the real one, and another order would have others.", "The couplings are from the energies of collinear orders, with the relaxed crystal held. 22 runs were made, in cells of up to 38 atoms. The k-meshes have 32 to 72 points.", "The model leaves out anisotropy, which can hold a collinear order against a small gain.", "The Curie–Weiss temperature is much rougher than an ordering temperature, and can have the wrong sign where couplings compete.", "A coupling's neighbours are the number of such pairs that an atom of its first site has, on average.", "With a U the couplings and magnons may still be too strong. Classical spins order too low, which can hide that in the temperature.", "An element's sites are numbered as they come in the structure.", "The remaining notes are on the crystal's structure and ground state.", "r²SCAN+U can choose the wrong magnetic order, or give one to a crystal that really has none."], "caution": "Some of these results are doubtful; see the notes after them.", "values": {"neel_temperature_K": null, "mean_field_temperature_K": null, "curie_weiss_temperature_K": 21, "model_keeps_the_order": false, "magnon_bandwidth_meV": null, "mean_spins_with_what_they_induce_μB": {"Ag1": 1.0, "Cr": 3.0}, "chief_couplings": [{"pair": "Cr–Cr", "distance_Å": 2.99, "neighbours": 1, "spins": "opposed", "J_meV": 3.14}, {"pair": "Cr–Cr", "distance_Å": 3.01, "neighbours": 1, "spins": "parallel", "J_meV": 4.44}, {"pair": "Cr–Cr", "distance_Å": 6.0, "neighbours": 2, "spins": "opposed", "J_meV": -0.07}, {"pair": "Ag1–Cr", "distance_Å": 4.0, "neighbours": 4, "spins": "opposed", "J_meV": -0.38}, {"pair": "Ag1–Cr", "distance_Å": 5.83, "neighbours": 4, "spins": "parallel", "J_meV": -0.02}, {"pair": "Ag1–Cr", "distance_Å": 6.5, "neighbours": 4, "spins": "half opposed", "J_meV": -0.19}, {"pair": "Ag1–Ag1", "distance_Å": 6.0, "neighbours": 2, "spins": "opposed", "J_meV": -7.84}, {"pair": "Ag1–Ag1", "distance_Å": 7.12, "neighbours": 4, "spins": "half opposed", "J_meV": -0.17}]}, "structure": {"cell": {"a": 12.905, "b": 6.003, "c": 7.413, "beta": 108.7}, "sites": [["Ag", "2a", 0, 0, 0], ["Ag", "4i", 0.3014, 0, 0.6885], ["Ag", "4i", 0.2879, 0, 0.1035], ["Cr", "4h", 0, 0.2507, 0.5], ["F", "4i", -0.005, 0, 0.3326], ["F", "4i", 0.5047, 0, 0.6722], ["F", "8j", 0.131, 0.2361, 0.0569], ["F", "8j", 0.153, 0.2606, 0.5739]], "relaxed_in": "r²SCAN+U (U = 1 eV on Cr)", "starting_structure": "a calculated one from the Alexandria database"}, "ground_state": {"method": "r²SCAN+U", "program": "dft", "energy_above_hull_meV_per_atom": 51, "magnetic_order": "antiferromagnetic"}, "notes_on_the_results": {"notes": ["They are fitted to E = −Σ J e·e over pairs of unit vectors, so a positive J favours parallel spins. There are 12 couplings, out to 7.4 Å, which take in those of longer bonds. Of the couplings, 4 are too small to tell from none, and taken as none. The fit misses the energies by 0.03 meV per spin, where those energies span 8.9 meV per spin. Divalent silver is like divalent copper, for which KCuF₃ came out over four times too warm, and it has hardly been tested here.", "All of one atom's couplings add up to: Ag1 +17.1, Cr +2.14 meV. In such a sum each counts as positive where it favours this order. In the model, parallel spins lie 4.6 meV per spin above this order, with the structure held.", "Cooled in UppASD, the model ends in a spiral or canted state, 1.6 meV per spin below this order. That gain is 30.9% of the cooled state's energy. In that state the Cr–Cr pairs at 2.99 Å that are opposed in this order have a mean cosine of +0.97, and the Ag1–Cr pairs at 4.00 Å that are opposed in this order have a mean cosine of −0.18.", "In a classical Monte Carlo (UppASD) the cooled state orders at 3.4 K, against 61 K in mean field. Since that state isn't the collinear order that was calculated, neither of its temperatures is given as a value. Its couplings of over a twentieth of the strongest join the spins only into chains. The Monte Carlo's figure then rests on what little holds the order together, and on the shape of the sample that was simulated, so it isn't given as a value. Whether and where the real crystal orders would also depend on quantum fluctuations and on the anisotropy, which is left out.", "With the same couplings, quantum spins that all had one S would have mean-field and Curie–Weiss temperatures (S + 1)/S times as large as these classical ones. But the model's moments differ in size, and if the real spins do too, no such factor holds.", "The remaining notes are on the crystal's structure and ground state.", "The crystal has moments on Ag, which has no U, and in our tests on such compounds the gap in r²SCAN+U was typically a third of HSE06's."]}, "run_times": {"this_property": ["r²SCAN+U single point, 22 runs (spin-polarised): from 13 s (19 atoms, 72 k-points) to 69 s (38 atoms, 36 k-points) on 16 vCPUs (AMD EPYC), summing to 12 min.", "UppASD, classical Heisenberg Monte Carlo temperature scan with the model's ground state (6 spins and 38 couplings per cell, supercells of some thousands of spins): 19 s on 16 vCPUs (Intel Xeon).", "Together these used 3.4 vCPU-hours."]}}